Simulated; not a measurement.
{"material": "amorphous SiO₂/largely crystalline HfO₂ with an oxide layer of 50% Al and 50% Ge", "family": "dipole layers between amorphous silica and largely crystalline hafnia", "design": {"dopant": "Ge", "codopant": "Al", "share": 50}, "added_cations_1e14_per_cm2": {"Al": 3.63, "Ge": 3.63}, "method": "Learned potentials made this structure. NEP89 quenched the two films, and PET-MAD relaxed them, and then, with every mass set to 25 u, melted the middle of the stack at 5000 K, held it at 3200 K for 4.5 ps, cooled it to 1400 K in 9 ps and then to 100 K, and relaxed it. r²SCAN at 500 eV (PAW, Γ point, dipole correction) then relaxed it for up to 12 steps, towards 0.12 eV/Å. Atoms tagged 0 stayed where the potentials put them, and those tagged 2 moved as one body. The undoped stacks' and crystalline oxides' values were calculated beforehand in the DFT code, with the same PAW files. A threshold shift is the vacuum step of a blank, which is the same stack with a layer of HfO₂, less this stack's.", "check_against_measurements": "This method missed its check: for six elements, differences between mean shifts were 0.32 V off, where 0.25 was allowed and predicting no change gives 0.44. That supports a large change's direction, and not its size. The other quantities are unchecked. Measured with Al alone, in other stacks: +40 mV for each 10¹⁴/cm² (Suarez-Segovia et al., IEEE Electron Device Letters), and +0.12 V for 0.56 nm of its oxide (Zheng et al., IEEE Transactions on Electron Devices, 2022). No measured shift was compared for Ge.", "limits": "There is no silicon channel, gate metal or fixed charge, and the layer was put at the interface by hand. The potentials have no explicit long-range electrostatics. PET-MAD's energies favour large dipoles more than r²SCAN's do, so it probably exaggerates differences between layers. The slab's free faces can set its gap. The melt's height is fixed by an assumed volume for each oxide, which the added thickness mostly repeats.", "note": "This is one small glass. Its step scatters from glass to glass by 0.6 to 1.2 V, depending on the layer, so only the mean of many is a prediction. A state's shares are as the DFT code divides it among the atoms, and another division would give other shares.", "zero_of_the_shifts": "The blank only adds HfO₂ to HfO₂, which should shift nothing, yet its vacuum step lies 0.26 ± 0.05 V from that of the stack with no layer, for an unknown cause. So the zero of these shifts is unsure by about that much, and those from the blank were mostly more negative than the measured ones.", "threshold_shift_of_all_cells_V": {"mean": 0.237, "standard_error": 0.084, "cells": 124, "mean_from_the_stack_with_no_layer": 0.502}, "r2SCAN": {"vacuum_step_hafnia_less_silica_eV": -2.012, "slab_gap_eV": 4.417, "highest_filled_state_shares": {"Si": 0.0, "O": 0.95, "Hf": 0.04, "Al": 0.0, "Ge": 0.01}, "lowest_empty_state_shares": {"Si": 0.05, "O": 0.6, "Hf": 0.07, "Al": 0.03, "Ge": 0.25}, "threshold_shift_V": -0.292, "largest_force_left_eV_per_angstrom": 0.106, "dopants": {"Al": {"effective_coordination_number": 4.09, "oxygen_bond_angstrom": 1.764, "share_of_its_oxygens_on_Si": 0.47, "share_of_its_oxygens_on_Hf": 0.27}, "Ge": {"effective_coordination_number": 4.13, "oxygen_bond_angstrom": 1.766, "share_of_its_oxygens_on_Si": 0.47, "share_of_its_oxygens_on_Hf": 0.27}}, "Si_O_Si_bridges": 38, "oxygens_on_one_Si": 20, "O_O_bonds": 0}, "structure_from_the_learned_potentials": {"cell_angstrom": [10.5, 10.5, 29.0], "elements": "Si O Si Si Si O O Si O O Si O O O O O Si O Si O O O O Si O Si Si O O O O Si O O O Si Si Si O O O Si Si Si Si O Si O O O O O O Si O O Si O O O O O O O O O Si O O Si O O Hf Hf O O O O Hf O Hf O O O O O O O Hf O O O O Hf Hf O O O Hf Hf O O Hf Hf O O O Hf O O O O O O O Hf Hf O Hf O O O O O O O O Hf O Hf O Hf Hf O O Hf O Hf O Hf O Hf Hf O Al O O Ge O Al O Al Ge O O Ge O O O O Ge O O Al O O", "tags": "0001010000011000011101010110001101000011101101101010110000110100111010112122212111221112112122221221222122112211222122111122111212112112212211111111111111111111111111", "positions_angstrom": [[4.517, 4.554, 6.282], [3.075, 4.313, 6.975], [4.161, 9.939, 6.299], [5.578, 7.618, 10.605], [8.043, 7.101, 6.364], [4.291, 0.658, 10.304], [4.951, 3.144, 5.625], [3.866, 0.668, 8.78], [1.1, 3.578, 8.642], [8.564, 9.489, 8.73], [5.426, 1.963, 6.642], [7.977, 0.393, 10.907], [8.484, 2.495, 12.508], [9.339, 2.092, 8.37], [1.422, 2.11, 6.534], [8.844, 5.83, 5.768], [1.598, 0.598, 7.115], [6.029, 1.947, 11.786], [5.519, 2.497, 16.175], [6.599, 8.777, 10.193], [9.036, 8.365, 6.426], [3.501, 2.865, 11.503], [6.899, 2.22, 7.208], [8.518, 6.442, 16.697], [2.257, 0.732, 8.594], [3.389, 4.309, 12.221], [8.096, 9.418, 10.26], [7.51, 6.721, 7.862], [4.508, 1.939, 7.996], [8.569, 0.456, 6.473], [1.215, 7.798, 11.175], [0.052, 8.677, 11.923], [5.689, 4.797, 7.389], [2.914, 5.482, 11.179], [2.621, 10.382, 6.08], [6.006, 6.187, 8.161], [9.541, 4.578, 6.484], [8.461, 1.982, 6.989], [0.42, 10.222, 12.054], [5.776, 6.238, 9.747], [9.15, 8.506, 11.11], [9.264, 9.726, 7.263], [0.895, 3.74, 13.836], [0.006, 7.551, 14.928], [1.624, 3.633, 7.089], [7.062, 2.058, 15.966], [7.451, 1.279, 12.157], [5.227, 0.574, 5.827], [8.932, 7.54, 17.929], [0.638, 4.596, 6.224], [10.166, 4.543, 13.071], [5.017, 7.252, 7.44], [10.404, 8.114, 13.447], [4.449, 1.537, 11.658], [9.304, 4.631, 8.117], [4.519, 5.859, 5.291], [5.155, 7.275, 5.814], [0.322, 10.137, 7.308], [9.07, 6.887, 15.265], [4.033, 0.639, 12.878], [6.736, 7.377, 5.43], [1.188, 6.53, 15.216], [4.384, 8.617, 5.392], [4.37, 9.854, 7.938], [5.96, 7.209, 12.126], [9.622, 3.77, 10.55], [9.03, 3.957, 12.067], [8.979, 3.137, 5.967], [4.511, 1.418, 15.584], [10.008, 3.449, 9.002], [0.923, 2.344, 13.075], [7.769, 5.021, 12.244], [3.656, 2.729, 22.189], [1.815, 6.256, 19.619], [8.899, 1.318, 21.704], [3.658, 1.356, 23.663], [1.908, 3.846, 21.887], [3.934, 6.746, 15.867], [0.157, 2.732, 22.184], [9.299, 2.438, 17.823], [5.47, 1.54, 19.577], [1.954, 2.643, 18.044], [5.404, 1.318, 21.703], [3.654, 6.616, 23.634], [3.626, 2.564, 20.041], [0.184, 5.022, 19.485], [9.102, 9.932, 19.079], [1.911, 9.103, 21.875], [5.487, 6.498, 19.526], [7.744, 9.575, 16.387], [7.156, 4.177, 23.708], [7.149, 5.329, 19.608], [3.653, 4.174, 23.709], [0.159, 7.986, 22.155], [5.404, 5.324, 23.273], [8.905, 3.844, 21.892], [1.902, 7.533, 17.931], [3.662, 9.412, 23.693], [8.909, 0.062, 23.281], [0.16, 8.961, 18.318], [5.404, 3.844, 21.897], [0.158, 4.177, 23.702], [7.159, 7.983, 22.159], [3.587, 3.907, 18.388], [0.155, 6.616, 23.627], [5.402, 6.571, 21.681], [3.965, 0.229, 19.229], [8.923, 6.121, 19.612], [5.413, 9.101, 21.878], [1.908, 6.576, 21.677], [6.83, 0.346, 18.81], [5.242, 4.003, 15.693], [7.153, 1.358, 23.665], [0.16, 9.414, 23.693], [0.158, 1.358, 23.654], [8.809, 1.442, 19.438], [3.66, 7.984, 22.157], [7.153, 6.617, 23.636], [8.177, 0.592, 15.289], [3.6, 7.706, 20.019], [6.946, 6.415, 16.769], [0.545, 0.383, 17.505], [8.9, 6.573, 21.678], [7.163, 9.413, 23.699], [4.858, 5.445, 17.883], [3.503, 5.165, 19.915], [0.168, 2.055, 20.081], [1.908, 5.324, 23.266], [10.191, 0.561, 14.897], [7.154, 2.73, 22.19], [1.688, 9.735, 19.368], [7.282, 9.015, 18.241], [8.906, 5.324, 23.268], [2.079, 5.082, 17.552], [5.381, 8.243, 18.197], [5.411, 0.062, 23.282], [1.912, 1.32, 21.702], [0.23, 3.725, 17.4], [8.908, 9.101, 21.876], [1.912, 0.062, 23.279], [7.203, 2.514, 20.107], [1.942, 1.234, 19.517], [3.491, 9.021, 18.386], [2.082, 0.131, 14.461], [0.732, 0.714, 13.409], [2.794, 9.714, 16.65], [2.373, 4.384, 13.499], [6.261, 5.637, 12.819], [7.451, 0.363, 13.498], [3.925, 0.18, 14.531], [7.202, 7.821, 19.999], [5.459, 5.658, 16.2], [1.208, 10.33, 15.981], [0.586, 3.643, 15.447], [5.868, 6.366, 14.432], [4.485, 7.59, 14.354], [0.229, 8.751, 16.082], [9.265, 5.188, 17.362], [4.01, 8.04, 10.571], [4.937, 4.562, 12.67], [2.8, 7.196, 11.522], [3.175, 7.41, 13.228], [0.126, 7.625, 19.987], [2.303, 6.484, 16.504], [5.151, 2.604, 17.843], [4.871, 9.194, 14.706]]}, "structure_after_r2SCAN": {"cell_angstrom": [10.5, 10.5, 29.0], "elements": "Si O Si Si Si O O Si O O Si O O O O O Si O Si O O O O Si O Si Si O O O O Si O O O Si Si Si O O O Si Si Si Si O Si O O O O O O Si O O Si O O O O O O O O O Si O O Si O O Hf Hf O O O O Hf O Hf O O O O O O O Hf O O O O Hf Hf O O O Hf Hf O O Hf Hf O O O Hf O O O O O O O Hf Hf O Hf O O O O O O O O Hf O Hf O Hf Hf O O Hf O Hf O Hf O Hf Hf O Al O O Ge O Al O Al Ge O O Ge O O O O Ge O O Al O O", "tags": "0001010000011000011101010110001101000011101101101010110000110100111010112122212111221112112122221221222122112211222122111122111212112112212211111111111111111111111111", "positions_angstrom": [[4.517, 4.554, 6.282], [3.075, 4.313, 6.975], [4.161, 9.939, 6.299], [5.668, 7.469, 10.696], [8.043, 7.101, 6.364], [4.39, 0.54, 10.263], [4.951, 3.144, 5.625], [3.866, 0.668, 8.78], [1.1, 3.578, 8.642], [8.564, 9.489, 8.73], [5.426, 1.963, 6.642], [8.141, 0.207, 10.979], [8.577, 2.297, 12.544], [9.339, 2.092, 8.37], [1.422, 2.11, 6.534], [8.844, 5.83, 5.768], [1.598, 0.598, 7.115], [6.127, 1.634, 11.929], [5.693, 2.067, 16.145], [6.695, 8.628, 10.297], [9.036, 8.365, 6.426], [3.633, 2.605, 11.592], [6.899, 2.22, 7.208], [8.619, 5.853, 16.647], [2.257, 0.732, 8.594], [3.528, 4.046, 12.294], [8.198, 9.262, 10.27], [7.51, 6.721, 7.862], [4.508, 1.939, 7.996], [8.569, 0.456, 6.473], [1.301, 7.456, 11.21], [0.134, 8.345, 11.932], [5.689, 4.797, 7.389], [3.051, 5.221, 11.26], [2.621, 10.382, 6.08], [6.006, 6.187, 8.161], [9.541, 4.578, 6.484], [8.461, 1.982, 6.989], [0.584, 9.849, 12.163], [5.812, 6.153, 9.749], [9.273, 8.298, 11.035], [9.264, 9.726, 7.263], [1.027, 3.386, 13.857], [0.051, 7.058, 14.867], [1.624, 3.633, 7.089], [7.215, 1.575, 16.014], [7.592, 1.037, 12.246], [5.227, 0.574, 5.827], [9.118, 6.907, 17.863], [0.638, 4.596, 6.224], [10.331, 4.237, 13.101], [5.017, 7.252, 7.44], [10.387, 7.676, 13.409], [4.555, 1.263, 11.692], [9.304, 4.631, 8.117], [4.519, 5.859, 5.291], [5.155, 7.275, 5.814], [0.322, 10.137, 7.308], [9.144, 6.324, 15.217], [4.085, 0.254, 12.81], [6.736, 7.377, 5.43], [1.254, 6.053, 15.14], [4.384, 8.617, 5.392], [4.37, 9.854, 7.938], [6.064, 6.973, 12.189], [9.652, 3.678, 10.567], [9.142, 3.748, 12.112], [8.979, 3.137, 5.967], [4.637, 1.062, 15.509], [10.008, 3.449, 9.002], [1.053, 1.991, 13.09], [7.92, 4.838, 12.34], [3.752, 1.986, 22.119], [1.901, 5.585, 19.541], [8.995, 0.575, 21.633], [3.754, 0.614, 23.593], [2.004, 3.104, 21.816], [4.011, 6.291, 15.885], [0.253, 1.989, 22.114], [9.41, 1.716, 17.703], [5.565, 0.894, 19.486], [2.03, 2.046, 17.984], [5.5, 0.575, 21.633], [3.749, 5.874, 23.564], [3.717, 1.881, 19.965], [0.255, 4.352, 19.33], [9.203, 9.267, 19.02], [2.007, 8.36, 21.805], [5.605, 5.86, 19.462], [7.912, 9.057, 16.338], [7.252, 3.434, 23.637], [7.227, 4.633, 19.545], [3.748, 3.432, 23.639], [0.255, 7.244, 22.085], [5.5, 4.582, 23.203], [9.0, 3.101, 21.822], [1.948, 6.895, 17.885], [3.758, 8.67, 23.623], [9.005, -0.681, 23.211], [0.297, 8.32, 18.293], [5.5, 3.102, 21.827], [0.254, 3.434, 23.632], [7.255, 7.24, 22.089], [3.662, 3.279, 18.327], [0.251, 5.874, 23.557], [5.498, 5.829, 21.611], [4.051, -0.387, 19.055], [8.976, 5.461, 19.539], [5.509, 8.358, 21.808], [2.004, 5.834, 21.607], [6.908, -0.34, 18.75], [5.517, 3.579, 15.64], [7.249, 0.616, 23.594], [0.256, 8.671, 23.623], [0.254, 0.615, 23.584], [8.909, 0.757, 19.36], [3.756, 7.241, 22.086], [7.249, 5.874, 23.565], [8.376, 0.153, 15.369], [3.687, 6.995, 19.944], [7.043, 6.0, 16.824], [0.752, -0.213, 17.574], [8.996, 5.83, 21.608], [7.259, 8.671, 23.628], [4.92, 4.88, 17.836], [3.549, 4.458, 19.876], [0.254, 1.4, 20.008], [2.003, 4.582, 23.196], [10.386, 0.137, 14.974], [7.249, 1.988, 22.12], [1.815, 9.048, 19.382], [7.406, 8.355, 18.128], [9.002, 4.582, 23.198], [2.193, 4.487, 17.466], [5.488, 7.647, 18.201], [5.507, -0.68, 23.212], [2.008, 0.577, 21.631], [0.292, 3.116, 17.395], [9.004, 8.359, 21.806], [2.007, -0.68, 23.209], [7.31, 1.819, 20.037], [2.031, 0.564, 19.41], [3.584, 8.354, 18.342], [2.252, -0.242, 14.531], [0.917, 0.368, 13.482], [2.854, 9.02, 16.622], [2.514, 4.046, 13.577], [6.39, 5.405, 12.866], [7.668, 0.084, 13.562], [4.071, -0.181, 14.466], [7.356, 7.109, 19.905], [5.563, 5.223, 16.195], [1.34, 9.78, 15.987], [0.686, 3.205, 15.447], [5.981, 6.066, 14.492], [4.564, 7.243, 14.432], [0.288, 8.245, 16.032], [9.241, 4.516, 17.266], [4.095, 7.876, 10.724], [5.076, 4.321, 12.715], [2.903, 6.931, 11.595], [3.24, 7.112, 13.317], [0.223, 6.937, 19.939], [2.361, 5.908, 16.429], [5.291, 2.072, 17.799], [4.997, 8.843, 14.737]]}, "run_times": ["melt and quench of 2 cells with the learned potential PET-MAD, 64 runs (166 atoms): 2,075 to 5,449 s each on 4 vCPUs (AMD EPYC, Intel Xeon).", "r²SCAN relaxation, 128 runs (166 atoms): 101 to 726 s each on 16 vCPUs (AMD EPYC, Intel Xeon).", "HSE06 single point, 4 runs (166 atoms): 355 to 490 s each on 16 vCPUs (AMD EPYC)."]}